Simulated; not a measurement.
{"formula": "Na3SbS3", "space_group": "P2_13", "property": "effective masses", "method": {"name": "r²SCAN without spin–orbit coupling or phonons, as the bare bands' conductivity masses, averaged over each edge's carriers at 300 K", "program": "The DFT code and BoltzTraP2 26.3.1", "known_error": "We have no test on bands as narrow as its holes', whose masses depend strongly on the functional, and whose real carriers often hop as small polarons, while in our tests the electrons' masses of 12 semiconductors were 8% off HSE06's."}, "notes": ["The distance to the next band is the least at one k-point, among the states within 0.1 eV of the edge.", "Spin–orbit coupling on its heavy atoms can change the masses markedly.", "Coordinates of k are in the reciprocal axes of the conventional cell.", "The remaining notes are on the crystal's structure and ground state.", "A real form can lie above another if it is made at high pressure or temperature. DFT can also misrank two forms, as r²SCAN puts rutile above anatase, and hcp Co above bcc.", "The gap in r²SCAN is typically 20 to 30% too narrow, by our tests."], "values": {"electron_mass_mₑ": 1.2, "electron_density_of_states_mass_mₑ": 4.8, "effective_density_of_conduction_states_at_300_K_per_cm3": 2.7e+20, "conduction_bottom_at": "R", "distance_to_the_next_conduction_band_eV": 0.0, "hole_mass_mₑ": 6.4, "hole_density_of_states_mass_mₑ": 17, "effective_density_of_valence_states_at_300_K_per_cm3": 1.8e+21, "valence_top_at": "near k = (0.4, 0, 0.2)", "distance_to_the_next_valence_band_eV": 0.0}, "structure": {"cell": {"a": 8.661}, "sites": [["Na", "4a", 0.0603, 0.0603, 0.0603], ["Na", "4a", 0.5691, 0.5691, 0.5691], ["Na", "4a", 0.8261, 0.8261, 0.8261], ["Sb", "4a", 0.2843, 0.2843, 0.2843], ["S", "12b", 0.0146, 0.2496, 0.3574]], "relaxed_in": "r²SCAN", "starting_structure": "a calculated one from the Materials Project"}, "ground_state": {"method": "r²SCAN", "program": "dft", "energy_above_hull_meV_per_atom": 8, "magnetic_order": "none"}, "notes_on_the_results": {"notes": ["Four bands meet at the conduction bottom.", "The remaining notes are on the crystal's structure and ground state.", "The crystal lies 8 meV per atom above another structure of this formula, one built by analogy with a form of Na₃SbO₃, in space group I-43m."]}, "run_times": {"this_property": ["r²SCAN single point with band energies, 6 runs (28 atoms, 3×3×3 k-mesh): from 13 s (bands at 11 k-points) to 2.2 min (bands at 320 k-points) on 16 vCPUs (AMD EPYC), summing to 8.0 min.", "r²SCAN single point with band energies (28 atoms, 3×3×3 k-mesh, bands at 2 k-points): 17 s on 4 vCPUs (AMD EPYC).", "BoltzTraP2, band interpolation and Boltzmann transport (28 atoms, 10 bands, 552 irreducible k-points): 11 s on 4 vCPUs (Intel Xeon).", "Together these used 2.2 vCPU-hours."]}}